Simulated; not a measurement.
{"formula": "PtZnSb", "space_group": "F-43m", "property": "Mössbauer parameters", "of": {"nucleus": "121Sb"}, "method": {"name": "r²SCAN", "program": "dft", "known_error": "In our tests its isomer shifts missed 16 measured ones by 0.5 mm/s on average, and its quadrupole couplings missed 83 measured ones of various elements, three of them Sb's, by 10% in the median."}, "notes": ["The parameters are for atoms at rest. Velocities are for the γ ray of 37.13 keV.", "The isomer shift is against InSb, from the density at the nucleus by a straight line that is fitted to the measured shifts of 16 sites. In our tests that line put InSb itself at +0.47 mm/s, and not at zero. How well it ranks similar crystals hasn't been tested.", "The values leave out spin–orbit coupling."], "values": {"sites": {"Sb": {"isomer_shift_mm_per_s": 0.16, "quadrupole_coupling_mm_per_s": 0}}}, "structure": {"cell": {"a": 6.193}, "sites": [["Pt", "4a", 0, 0, 0], ["Zn", "4c", 0.25, 0.25, 0.25], ["Sb", "4d", 0.75, 0.75, 0.75]], "relaxed_in": "r²SCAN", "starting_structure": "a calculated one from the Alexandria database"}, "ground_state": {"method": "r²SCAN", "program": "dft", "energy_above_hull_meV_per_atom": 55, "magnetic_order": "none"}, "notes_on_the_results": {"notes": ["By Löwdin's projections, Sb's valence shell holds 1.77 s and 3.69 p electrons. These counts move charge from anions to cations, so they compare only between sites with like neighbours, and to about 0.03 electron. In a few test crystals an s electron was worth about −19 mm/s of shift, and a p electron +1."]}, "run_times": {"this_property": ["r²SCAN single point with electric field gradients, 2 runs (3 atoms): 11 s (19×19×19 k-mesh) and 22 s (26×26×26 k-mesh) on 4 vCPUs (AMD EPYC).", "r²SCAN single point (3 atoms, 15×15×15 k-mesh): 8 s on 4 vCPUs (AMD EPYC).", "Together these used 2.7 vCPU-minutes."]}}